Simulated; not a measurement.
{"formula": "TiCoPdZn", "space_group": "P4mm", "property": "magnetocrystalline anisotropy and orbital moments", "method": {"name": "r²SCAN with spin–orbit coupling, in the projected form, by second variation, summed by tetrahedra", "program": "dft", "known_error": "On 20 ferromagnetic metals in our tests, given their measured structures and orders, it had the measured easy direction for 16 and the anisotropy constant within a factor of two for 10, but another order can reverse its sign. r²SCAN has no unique form for spins that can tilt. On 60 random magnets with small cells, in the DFT code but with smearing, older PAW data and coarser k-meshes, the spin–orbit part in its multicollinear form, which we trust less, differed from the projected form's by a median of 21%, and had the other sign for 6. In the projected form, second variation came within 10% of self-consistent runs for 56 of the 58 of those that had both."}, "notes": ["The anisotropy is for 0 K, and includes the dipolar energy. We haven't tested the orbital moments against measurements.", "The remaining notes are on the crystal's structure and ground state.", "r²SCAN puts the magnetic metals Cr, Fe and Co too low in energy beside many of their compounds, so one that has been made can seem unstable, most of all where that element is among its competing phases.", "r²SCAN can give a metal moments that are too large, or that the real one lacks, and can choose the wrong order."], "values": {"anisotropy_constant_MJ_per_m3": -0.11, "anisotropy_energy_meV_per_magnetic_atom": -0.038, "easy_plane_at_right_angles_to": "c", "direction_is_clear_of_the_k_point_error": true, "field_that_turns_it_out_of_the_plane_T": 1.2, "spin_magnetisation_T": 0.22, "orbital_moments_μB": {"spins along c": {"Ti": -0.007, "Co": 0.043, "Pd": -0.002}, "spins along a": {"Ti": -0.007, "Co": 0.047, "Pd": 0.002}}}, "structure": {"cell": {"a": 3.047, "c": 5.897}, "sites": [["Ti", "1a", 0, 0, 0], ["Co", "1b", 0.5, 0.5, 0.2288], ["Pd", "1b", 0.5, 0.5, 0.7284], ["Zn", "1a", 0, 0, 0.4656]], "relaxed_in": "r²SCAN", "starting_structure": "a calculated one from the Alexandria database"}, "ground_state": {"method": "r²SCAN", "program": "dft", "energy_above_hull_meV_per_atom": 65, "magnetic_order": "ferromagnetic"}, "notes_on_the_results": {"notes": ["Spin–orbit coupling is added to the collinear state by second variation. In r²SCAN the spin moments within atomic spheres are Ti −0.18, Co 1.40, Pd 0.03 μB.", "The spins lie in the plane at right angles to c. Along c they cost 0.0376 meV per magnetic atom more, so K = −0.110 MJ/m³, to within about 0.024 from the k-points and how they are summed.", "In meV per magnetic atom, the energy along a less that along c is made of −0.0265 from spin–orbit coupling in second variation with smearing, −0.0014 from removing the smearing and −0.0098 from the dipolar fields between the atoms (without a sample's shape). Half the change in each element's spin–orbit energy is Ti +0.0094, Co −0.0267, Pd −0.0073, Zn −0.0017. That splits what two elements cause together equally between them, and would add up to the first part if second order were exact.", "Orbital moments are means over a site's atoms, projected on orthogonalised (Löwdin) atomic orbitals, in second variation, and positive where parallel to the atom's spin.", "As a magnet it has no easy axis, and so no magnetic hardness.", "The dipolar part is summed over the spin density of the run without spin–orbit coupling. It leaves out each atom's field on itself, taking an atom to be all the points that lie nearest to it. With touching spheres as the atoms, it would be −0.0094 meV per magnetic atom, in place of −0.0098.", "In its projected form, r²SCAN sees the spin density only along the direction that is being tested, so a tilt of the spins away from that direction has no exchange field.", "The finest k-mesh has 23,328 points. The directions' energies are summed on it by tetrahedra, which have no smearing but converge more slowly with the k-mesh. The density, the spin and orbital moments and the elements' shares have a Gaussian smearing of 0.1 eV. The PAW data and the cutoff, of 561 eV, are the defaults of the DFT code."]}, "run_times": {"this_property": ["r²SCAN single point (4 atoms, 864 k-points, spin-polarised): 27 s on 4 vCPUs (Intel Xeon).", "NumPy and SciPy, dipolar sum over the spin density: 2 s on 4 vCPUs (Intel Xeon).", "r²SCAN single point with force-theorem magnetic anisotropy, continued from the converged state, 2 runs (4 atoms, 864 k-points, spin-polarised): 3.1 min (6,912-point k-mesh for the non-self-consistent bands) and 6.1 min (23,328-point k-mesh for the non-self-consistent bands) on 4 vCPUs (Intel Xeon).", "Together these used 39 vCPU-minutes."]}}